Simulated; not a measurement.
{"series": "Ions by the loss of H from SiH2ClX, in the gas", "what_changes": "the ligand X", "about": "These values are gathered from the members' own records, and the series may have further members that aren't given here. A pair of members is compared in the methods that have both. The methods disagree on it if two put it in opposite orders, each by more than any stated margin, and it's otherwise too close to tell if one is within that margin. Signs are counted likewise. A percentage is null where the mean size is within the margin. Agreement between methods doesn't show that they're right.", "quantities": [{"quantity": "the threshold at 0 K of dissociative attachment, with the electron on what is lost, in eV", "methods_and_checks": ["A threshold is the least energy that an electron has to bring for the parts at rest, with no barrier or resonance calculated, and a negative one means that the step gives out energy. Single points in PySCF, in a triple-zeta basis with diffuse functions (quadruple zeta for CCSD(T)), on ωB97X-D3(BJ) structures, with a shared spin–orbit shift and, unless the value is vertical, zero-point energy. A member may never have been made. Each ion has the lowest form that any start reached. Other isomers weren't searched for, and may lie lower. Thresholds of attachment aren't checked against measurements."], "members": [{"member": "e⁻ + SiH2MeCl → SiHMeCl + H⁻ (X = Me)", "ωB97M-V": 3.2, "PBE0-D3(BJ)": 3.14, "r²SCAN-D4": 3.05, "B2GP-PLYP-D3(BJ)": 3.34, "CCSD(T)": 3.23}, {"member": "e⁻ + SiH2FCl → SiHFCl + H⁻ (X = F)", "ωB97M-V": 3.24, "PBE0-D3(BJ)": 3.19, "r²SCAN-D4": 3.1, "B2GP-PLYP-D3(BJ)": 3.39, "CCSD(T)": 3.3}, {"member": "e⁻ + SiH2ClBr → SiHClBr + H⁻ (X = Br)", "ωB97M-V": 3.1, "PBE0-D3(BJ)": 3.04, "r²SCAN-D4": 2.95, "B2GP-PLYP-D3(BJ)": 3.24, "CCSD(T)": 3.15}, {"member": "e⁻ + SiH2ClI → SiHClI + H⁻ (X = I)", "ωB97M-V": 3.04, "PBE0-D3(BJ)": 2.99, "r²SCAN-D4": 2.89, "B2GP-PLYP-D3(BJ)": 3.17, "CCSD(T)": 3.08}], "agreement": {"margin": 0.05, "all methods": {"on_each_member's_sign": {"agree": 4, "disagree": 0}, "on_each_pair's_order": {"agree": 4, "disagree": 0, "too_close_to_tell": 2}}, "PBE0-D3(BJ) against ωB97M-V": {"on_each_member's_sign": {"agree": 4, "disagree": 0}, "on_each_pair's_order": {"agree": 4, "disagree": 0, "too_close_to_tell": 2}, "mean_difference": -0.055, "mean_absolute_difference_as_percent_of_the_mean_size": 1.7, "mean_absolute_difference_in_changes_between_members_as_percent_of_their_mean_size": 5.7}, "r²SCAN-D4 against ωB97M-V": {"on_each_member's_sign": {"agree": 4, "disagree": 0}, "on_each_pair's_order": {"agree": 5, "disagree": 0, "too_close_to_tell": 1}, "mean_difference": -0.148, "mean_absolute_difference_as_percent_of_the_mean_size": 4.7, "mean_absolute_difference_in_changes_between_members_as_percent_of_their_mean_size": 4.3}, "B2GP-PLYP-D3(BJ) against ωB97M-V": {"on_each_member's_sign": {"agree": 4, "disagree": 0}, "on_each_pair's_order": {"agree": 5, "disagree": 0, "too_close_to_tell": 1}, "mean_difference": 0.14, "mean_absolute_difference_as_percent_of_the_mean_size": 4.5, "mean_absolute_difference_in_changes_between_members_as_percent_of_their_mean_size": 8.6}, "CCSD(T) against ωB97M-V": {"on_each_member's_sign": {"agree": 4, "disagree": 0}, "on_each_pair's_order": {"agree": 5, "disagree": 0, "too_close_to_tell": 1}, "mean_difference": 0.045, "mean_absolute_difference_as_percent_of_the_mean_size": 1.4, "mean_absolute_difference_in_changes_between_members_as_percent_of_their_mean_size": 14.3}}}, {"quantity": "the threshold at 0 K of dissociative ionisation, in eV", "methods_and_checks": ["A threshold is the least energy that an electron has to bring for the parts at rest, with no barrier or resonance calculated, and a negative one means that the step gives out energy. Single points in PySCF, in a triple-zeta basis with diffuse functions (quadruple zeta for CCSD(T)), on ωB97X-D3(BJ) structures, with a shared spin–orbit shift and, unless the value is vertical, zero-point energy. A member may never have been made. Each ion has the lowest form that any start reached. Other isomers weren't searched for, and may lie lower. The check that follows covers only the members that are marked as within it. On 16 measured thresholds of dissociative ionisation (of halomethanes, three hydrides and three carbonyls), ωB97M-V is off by a mean of 0.25 eV (2.1%), which passes the limit of 3% that was set beforehand, as do its trends."], "members": [{"member": "e⁻ + SiH2MeCl → SiHMeCl⁺ + H + 2 e⁻ (X = Me)", "ωB97M-V": 11.06, "PBE0-D3(BJ)": 11.03, "r²SCAN-D4": 11.09, "B2GP-PLYP-D3(BJ)": 11.03, "CCSD(T)": 11.19}, {"member": "e⁻ + SiH2FCl → SiHFCl⁺ + H + 2 e⁻ (X = F)", "ωB97M-V": 11.92, "PBE0-D3(BJ)": 11.92, "r²SCAN-D4": 11.96, "B2GP-PLYP-D3(BJ)": 11.91, "CCSD(T)": 12.02}, {"member": "e⁻ + SiH2ClBr → SiHClBr⁺ + H + 2 e⁻ (X = Br)", "ωB97M-V": 11.47, "PBE0-D3(BJ)": 11.43, "r²SCAN-D4": 11.46, "B2GP-PLYP-D3(BJ)": 11.42, "CCSD(T)": 11.56}, {"member": "e⁻ + SiH2ClI → SiHClI⁺ + H + 2 e⁻ (X = I)", "ωB97M-V": 11.29, "PBE0-D3(BJ)": 11.22, "r²SCAN-D4": 11.25, "B2GP-PLYP-D3(BJ)": 11.2, "CCSD(T)": 11.33}], "agreement": {"margin": 0.05, "all methods": {"on_each_member's_sign": {"agree": 4, "disagree": 0}, "on_each_pair's_order": {"agree": 6, "disagree": 0}}, "PBE0-D3(BJ) against ωB97M-V": {"on_each_member's_sign": {"agree": 4, "disagree": 0}, "on_each_pair's_order": {"agree": 6, "disagree": 0}, "mean_difference": -0.035, "mean_absolute_difference_as_percent_of_the_mean_size": 0.3, "mean_absolute_difference_in_changes_between_members_as_percent_of_their_mean_size": 8.0}, "r²SCAN-D4 against ωB97M-V": {"on_each_member's_sign": {"agree": 4, "disagree": 0}, "on_each_pair's_order": {"agree": 6, "disagree": 0}, "mean_difference": 0.005, "mean_absolute_difference_as_percent_of_the_mean_size": 0.3, "mean_absolute_difference_in_changes_between_members_as_percent_of_their_mean_size": 10.1}, "B2GP-PLYP-D3(BJ) against ωB97M-V": {"on_each_member's_sign": {"agree": 4, "disagree": 0}, "on_each_pair's_order": {"agree": 6, "disagree": 0}, "mean_difference": -0.045, "mean_absolute_difference_as_percent_of_the_mean_size": 0.4, "mean_absolute_difference_in_changes_between_members_as_percent_of_their_mean_size": 9.4}, "CCSD(T) against ωB97M-V": {"on_each_member's_sign": {"agree": 4, "disagree": 0}, "on_each_pair's_order": {"agree": 6, "disagree": 0}, "mean_difference": 0.09, "mean_absolute_difference_as_percent_of_the_mean_size": 0.8, "mean_absolute_difference_in_changes_between_members_as_percent_of_their_mean_size": 10.1}}}, {"quantity": "the threshold at 0 K of dissociative attachment, with the electron on what remains, in eV", "methods_and_checks": ["A threshold is the least energy that an electron has to bring for the parts at rest, with no barrier or resonance calculated, and a negative one means that the step gives out energy. Single points in PySCF, in a triple-zeta basis with diffuse functions (quadruple zeta for CCSD(T)), on ωB97X-D3(BJ) structures, with a shared spin–orbit shift and, unless the value is vertical, zero-point energy. A member may never have been made. Each ion has the lowest form that any start reached. Other isomers weren't searched for, and may lie lower. Thresholds of attachment aren't checked against measurements."], "members": [{"member": "e⁻ + SiH2MeCl → SiHMeCl⁻ + H (X = Me)", "ωB97M-V": 2.25, "PBE0-D3(BJ)": 2.21, "r²SCAN-D4": 2.28, "B2GP-PLYP-D3(BJ)": 2.31, "CCSD(T)": 2.29}, {"member": "e⁻ + SiH2FCl → SiHFCl⁻ + H (X = F)", "ωB97M-V": 1.84, "PBE0-D3(BJ)": 1.82, "r²SCAN-D4": 1.92, "B2GP-PLYP-D3(BJ)": 1.94, "CCSD(T)": 1.96}, {"member": "e⁻ + SiH2ClBr → SiHClBr⁻ + H (X = Br)", "ωB97M-V": 1.32, "PBE0-D3(BJ)": 1.29, "r²SCAN-D4": 1.38, "B2GP-PLYP-D3(BJ)": 1.38, "CCSD(T)": 1.4}, {"member": "e⁻ + SiH2ClI → SiHClI⁻ + H (X = I)", "ωB97M-V": 1.12, "PBE0-D3(BJ)": 1.1, "r²SCAN-D4": 1.18, "B2GP-PLYP-D3(BJ)": 1.18, "CCSD(T)": 1.2}], "agreement": {"margin": 0.05, "all methods": {"on_each_member's_sign": {"agree": 4, "disagree": 0}, "on_each_pair's_order": {"agree": 6, "disagree": 0}}, "PBE0-D3(BJ) against ωB97M-V": {"on_each_member's_sign": {"agree": 4, "disagree": 0}, "on_each_pair's_order": {"agree": 6, "disagree": 0}, "mean_difference": -0.0275, "mean_absolute_difference_as_percent_of_the_mean_size": 1.7, "mean_absolute_difference_in_changes_between_members_as_percent_of_their_mean_size": 1.8}, "r²SCAN-D4 against ωB97M-V": {"on_each_member's_sign": {"agree": 4, "disagree": 0}, "on_each_pair's_order": {"agree": 6, "disagree": 0}, "mean_difference": 0.0575, "mean_absolute_difference_as_percent_of_the_mean_size": 3.5, "mean_absolute_difference_in_changes_between_members_as_percent_of_their_mean_size": 3.8}, "B2GP-PLYP-D3(BJ) against ωB97M-V": {"on_each_member's_sign": {"agree": 4, "disagree": 0}, "on_each_pair's_order": {"agree": 6, "disagree": 0}, "mean_difference": 0.07, "mean_absolute_difference_as_percent_of_the_mean_size": 4.3, "mean_absolute_difference_in_changes_between_members_as_percent_of_their_mean_size": 3.1}, "CCSD(T) against ωB97M-V": {"on_each_member's_sign": {"agree": 4, "disagree": 0}, "on_each_pair's_order": {"agree": 6, "disagree": 0}, "mean_difference": 0.08, "mean_absolute_difference_as_percent_of_the_mean_size": 4.9, "mean_absolute_difference_in_changes_between_members_as_percent_of_their_mean_size": 6.1}}}]}